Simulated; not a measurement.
{"material": "amorphous SiO₂/largely crystalline HfO₂ with an oxide layer of 75% Ba and 25% Cs", "family": "dipole layers between amorphous silica and largely crystalline hafnia", "design": {"dopant": "Ba", "codopant": "Cs", "share": 25}, "added_cations_1e14_per_cm2": {"Ba": 5.44, "Cs": 1.81}, "method": "Learned potentials made this structure. NEP89 quenched the two films, and PET-MAD relaxed them, and then, with every mass set to 25 u, melted the middle of the stack at 5000 K, held it at 3200 K for 4.5 ps, cooled it to 1400 K in 9 ps and then to 100 K, and relaxed it. r²SCAN at 500 eV (PAW, Γ point, dipole correction) then relaxed it for up to 12 steps, towards 0.12 eV/Å. Atoms tagged 0 stayed where the potentials put them, and those tagged 2 moved as one body. The undoped stacks' and crystalline oxides' values were calculated beforehand in the DFT code, with the same PAW files. A threshold shift is the vacuum step of a blank, which is the same stack with a layer of HfO₂, less this stack's.", "check_against_measurements": "This method missed its check: for six elements, differences between mean shifts were 0.32 V off, where 0.25 was allowed and predicting no change gives 0.44. That supports a large change's direction, and not its size. The other quantities are unchecked. No measured shift was compared for Ba. No measured shift was compared for Cs.", "limits": "There is no silicon channel, gate metal or fixed charge, and the layer was put at the interface by hand. The potentials have no explicit long-range electrostatics. PET-MAD's energies favour large dipoles more than r²SCAN's do, so it probably exaggerates differences between layers. The slab's free faces can set its gap. The melt's height is fixed by an assumed volume for each oxide, which the added thickness mostly repeats.", "note": "This is one small glass. Its step scatters from glass to glass by 0.6 to 1.2 V, depending on the layer, so only the mean of many is a prediction. A state's shares are as the DFT code divides it among the atoms, and another division would give other shares.", "zero_of_the_shifts": "The blank only adds HfO₂ to HfO₂, which should shift nothing, yet its vacuum step lies 0.26 ± 0.05 V from that of the stack with no layer, for an unknown cause. So the zero of these shifts is unsure by about that much, and those from the blank were mostly more negative than the measured ones.", "threshold_shift_of_all_cells_V": {"mean": -1.542, "standard_error": 0.089, "cells": 127, "mean_from_the_stack_with_no_layer": -1.273}, "r2SCAN": {"vacuum_step_hafnia_less_silica_eV": 0.923, "slab_gap_eV": 3.277, "highest_filled_state_shares": {"O": 0.95, "Si": 0.0, "Hf": 0.04, "Cs": 0.0, "Ba": 0.0}, "lowest_empty_state_shares": {"O": 0.68, "Si": 0.22, "Hf": 0.0, "Cs": 0.03, "Ba": 0.06}, "threshold_shift_V": -2.625, "largest_force_left_eV_per_angstrom": 0.107, "dopants": {"Ba": {"effective_coordination_number": 4.89, "oxygen_bond_angstrom": 2.635, "share_of_its_oxygens_on_Si": 0.35, "share_of_its_oxygens_on_Hf": 0.65}, "Cs": {"effective_coordination_number": 3.99, "oxygen_bond_angstrom": 2.948, "share_of_its_oxygens_on_Si": 0.25, "share_of_its_oxygens_on_Hf": 0.75}}, "Si_O_Si_bridges": 46, "oxygens_on_one_Si": 4, "O_O_bonds": 0}, "structure_from_the_learned_potentials": {"cell_angstrom": [10.5, 10.5, 30.0], "elements": "O O O O O Si Si Si Si O Si Si O O O O O O O O Si Si O O Si Si O O O O Si O O Si Si O O Si O O Si Si Si Si O Si O O O O O O Si Si O O O Si O O O O O Si O O O O O Si O O Hf O Hf Hf Hf Hf O O O O O O O O O O O Hf O O O O O O O O O O O O O O Hf Hf Hf O O O O O Hf Hf Hf O O O O O Hf Hf Hf Hf Hf Hf O Hf O Hf Hf O O O O O Hf Hf O O Hf O O O Cs O O Ba Ba O Ba O Ba Ba O O Ba O Cs", "tags": "011010011110010011100101011000111100001111111011100001110000000000111001221111211121211221222121121212211212212121211212122122221122111121222112111111111111111", "positions_angstrom": [[1.5, 6.109, 8.711], [9.936, 1.967, 11.964], [9.669, 9.702, 11.961], [9.453, 1.032, 5.384], [10.475, 7.232, 12.385], [4.208, 8.184, 6.389], [9.647, 2.476, 6.179], [9.418, 6.202, 11.718], [0.467, 8.697, 11.738], [3.859, 9.168, 10.693], [7.625, 3.908, 9.611], [3.072, 6.487, 8.578], [7.533, 4.379, 8.08], [9.809, 4.703, 12.266], [8.498, 3.562, 5.765], [2.8, 2.696, 7.703], [2.405, 1.563, 10.069], [1.258, 3.597, 11.11], [5.752, 7.372, 11.246], [9.347, 2.106, 7.742], [7.524, 4.675, 6.494], [10.163, 3.435, 11.288], [7.769, 8.031, 7.823], [3.804, 3.498, 11.553], [6.704, 9.218, 7.853], [0.217, 7.051, 9.107], [7.949, 6.545, 12.281], [3.265, 4.152, 5.619], [8.193, 6.123, 6.109], [9.105, 8.671, 5.583], [2.479, 2.502, 11.418], [5.966, 2.571, 12.763], [9.241, 0.589, 9.855], [6.452, 1.732, 11.474], [9.963, 10.041, 5.895], [0.976, 9.902, 5.376], [5.645, 8.907, 6.668], [2.952, 1.328, 8.568], [5.303, 0.62, 11.216], [2.328, 1.695, 12.761], [6.53, 6.035, 11.659], [4.134, 7.621, 11.245], [9.167, 0.621, 11.439], [4.801, 3.739, 12.871], [9.637, 6.275, 10.091], [2.338, 2.895, 6.146], [7.678, 0.828, 12.001], [3.53, 6.613, 10.127], [6.961, 5.13, 10.404], [3.351, 7.867, 7.742], [0.69, 3.065, 6.014], [9.98, 10.101, 7.518], [4.397, 5.188, 6.257], [4.884, 10.179, 9.948], [5.993, 9.226, 9.302], [5.628, 5.14, 12.648], [5.934, 4.643, 6.054], [2.359, 10.478, 5.991], [3.961, 5.355, 7.825], [3.424, 9.337, 5.569], [2.252, 0.192, 7.623], [2.692, 1.472, 5.396], [4.458, 0.77, 8.831], [8.807, 7.499, 6.716], [10.143, 7.243, 7.579], [4.354, 6.725, 5.642], [0.638, 8.322, 10.1], [9.167, 3.586, 10.033], [6.805, 2.571, 10.128], [9.003, 0.622, 8.299], [7.481, 0.161, 7.869], [1.587, 9.288, 12.648], [3.913, 5.011, 24.195], [5.063, 3.26, 24.62], [7.744, 8.454, 20.449], [5.512, 3.145, 19.203], [0.056, 7.102, 19.482], [0.485, 10.347, 18.941], [10.313, 3.27, 24.624], [1.627, 1.63, 18.918], [6.64, 6.747, 20.885], [1.461, 3.254, 20.987], [2.621, 3.268, 24.571], [10.314, 3.187, 17.258], [5.383, 5.012, 22.806], [9.583, 1.26, 19.327], [9.206, 3.299, 20.699], [5.382, 8.513, 22.804], [10.309, 10.269, 24.619], [5.31, 10.305, 18.33], [7.867, 10.268, 24.569], [7.909, 8.517, 22.612], [5.384, 1.515, 22.801], [6.801, 1.586, 18.798], [2.618, 10.265, 24.567], [1.565, 10.354, 20.885], [3.836, 6.665, 20.224], [2.662, 1.52, 22.612], [0.683, 10.117, 17.014], [2.66, 8.519, 22.607], [0.05, 7.115, 17.459], [5.06, 10.264, 24.616], [5.058, 6.762, 24.619], [6.776, 8.826, 18.709], [8.136, 5.031, 20.481], [1.248, 10.27, 23.094], [2.965, 1.484, 20.454], [7.911, 5.016, 22.614], [10.309, 6.766, 24.62], [1.469, 5.31, 15.666], [7.866, 6.77, 24.57], [5.171, 10.353, 16.432], [6.502, 3.264, 23.094], [7.974, 1.602, 20.483], [1.251, 3.27, 23.096], [4.158, 10.301, 20.568], [9.066, 6.838, 20.768], [7.913, 1.519, 22.613], [7.099, 10.313, 21.003], [7.87, 3.267, 24.571], [2.699, 5.026, 20.487], [3.911, 8.513, 24.192], [9.161, 8.517, 24.197], [0.198, 3.171, 19.287], [6.497, 6.764, 23.095], [9.164, 5.016, 24.198], [2.617, 6.769, 24.563], [3.916, 1.514, 24.195], [1.365, 6.621, 20.971], [10.393, 5.195, 16.855], [6.499, 10.265, 23.094], [0.132, 8.519, 22.807], [4.97, 4.06, 17.526], [6.695, 3.212, 20.983], [1.798, 4.664, 18.737], [4.221, 1.58, 18.726], [9.165, 1.519, 24.199], [3.102, 8.598, 20.404], [0.134, 1.522, 22.808], [2.662, 5.014, 22.61], [1.246, 6.768, 23.091], [1.564, 8.507, 19.117], [3.996, 3.426, 20.505], [0.132, 5.018, 22.805], [8.334, 8.424, 16.079], [9.521, 8.948, 19.507], [4.021, 3.775, 14.236], [2.199, 8.209, 16.675], [3.737, 10.2, 13.387], [8.722, 5.319, 15.903], [2.891, 3.104, 16.689], [7.059, 4.616, 18.862], [7.368, 3.427, 16.447], [5.474, 6.617, 18.328], [4.002, 8.762, 18.486], [3.596, 7.467, 12.72], [2.07, 5.494, 13.312], [9.779, 5.147, 19.047], [0.139, 1.25, 14.792]]}, "structure_after_r2SCAN": {"cell_angstrom": [10.5, 10.5, 30.0], "elements": "O O O O O Si Si Si Si O Si Si O O O O O O O O Si Si O O Si Si O O O O Si O O Si Si O O Si O O Si Si Si Si O Si O O O O O O Si Si O O O Si O O O O O Si O O O O O Si O O Hf O Hf Hf Hf Hf O O O O O O O O O O O Hf O O O O O O O O O O O O O O Hf Hf Hf O O O O O Hf Hf Hf O O O O O Hf Hf Hf Hf Hf Hf O Hf O Hf Hf O O O O O Hf Hf O O Hf O O O Cs O O Ba Ba O Ba O Ba Ba O O Ba O Cs", "tags": "011010011110010011100101011000111100001111111011100001110000000000111001221111211121211221222121121212211212212121211212122122221122111121222112111111111111111", "positions_angstrom": [[1.5, 6.109, 8.711], [10.052, 1.995, 11.821], [9.796, 9.732, 11.961], [9.453, 1.032, 5.384], [10.501, 7.222, 12.347], [4.208, 8.184, 6.389], [9.647, 2.476, 6.179], [9.423, 6.212, 11.699], [0.539, 8.671, 11.723], [3.894, 9.186, 10.674], [7.734, 3.879, 9.586], [3.072, 6.487, 8.578], [7.533, 4.379, 8.08], [9.801, 4.695, 12.181], [8.498, 3.562, 5.765], [2.8, 2.696, 7.703], [2.379, 1.547, 10.057], [1.344, 3.677, 11.031], [5.812, 7.34, 11.047], [9.347, 2.106, 7.742], [7.524, 4.675, 6.494], [10.251, 3.478, 11.195], [7.769, 8.031, 7.823], [3.888, 3.433, 11.429], [6.704, 9.218, 7.853], [0.224, 7.06, 9.105], [7.961, 6.6, 12.244], [3.265, 4.152, 5.619], [8.193, 6.123, 6.109], [9.105, 8.671, 5.583], [2.496, 2.518, 11.388], [6.104, 2.647, 12.664], [9.252, 0.527, 9.838], [6.574, 1.72, 11.436], [9.963, 10.041, 5.895], [0.976, 9.902, 5.376], [5.645, 8.907, 6.668], [2.952, 1.328, 8.568], [5.415, 0.624, 11.193], [2.295, 1.79, 12.759], [6.579, 6.049, 11.591], [4.211, 7.647, 11.217], [9.275, 0.627, 11.415], [4.865, 3.745, 12.732], [9.631, 6.304, 10.068], [2.338, 2.895, 6.146], [7.795, 0.839, 12.021], [3.506, 6.644, 10.132], [7.087, 5.057, 10.436], [3.351, 7.867, 7.742], [0.69, 3.065, 6.014], [9.98, 10.101, 7.518], [4.397, 5.188, 6.257], [4.915, 10.198, 9.955], [6.004, 9.238, 9.29], [5.616, 5.183, 12.539], [5.934, 4.643, 6.054], [2.359, 10.478, 5.991], [3.961, 5.355, 7.825], [3.424, 9.337, 5.569], [2.252, 0.192, 7.623], [2.692, 1.472, 5.396], [4.458, 0.77, 8.831], [8.807, 7.499, 6.716], [10.143, 7.243, 7.579], [4.354, 6.725, 5.642], [0.67, 8.329, 10.072], [9.303, 3.612, 9.901], [6.962, 2.506, 10.066], [9.003, 0.622, 8.299], [7.481, 0.161, 7.869], [1.702, 9.142, 12.634], [3.213, 5.053, 23.608], [4.363, 3.302, 24.033], [7.069, 8.492, 19.878], [4.796, 3.215, 18.664], [-0.627, 7.11, 18.884], [-0.214, 10.365, 18.425], [9.613, 3.312, 24.037], [0.927, 1.662, 18.355], [5.952, 6.798, 20.267], [0.76, 3.286, 20.407], [1.921, 3.31, 23.984], [9.64, 3.213, 16.716], [4.684, 5.054, 22.219], [8.885, 1.276, 18.798], [8.492, 3.352, 20.121], [4.682, 8.555, 22.217], [9.61, 10.311, 24.032], [4.622, 10.354, 17.86], [7.168, 10.31, 23.982], [7.21, 8.559, 22.025], [4.684, 1.557, 22.214], [6.092, 1.652, 18.222], [1.918, 10.307, 23.98], [0.875, 10.378, 20.305], [3.137, 6.705, 19.631], [1.962, 1.562, 22.025], [-0.014, 10.161, 16.491], [1.96, 8.561, 22.02], [-0.578, 7.119, 16.841], [4.36, 10.306, 24.03], [4.358, 6.804, 24.032], [6.081, 8.889, 18.14], [7.433, 5.086, 19.892], [0.548, 10.312, 22.507], [2.261, 1.534, 19.892], [7.211, 5.058, 22.027], [9.609, 6.808, 24.033], [0.928, 5.221, 15.142], [7.166, 6.812, 23.983], [4.507, 10.469, 15.916], [5.802, 3.306, 22.507], [7.262, 1.652, 19.908], [0.552, 3.312, 22.509], [3.467, 10.334, 19.954], [8.39, 6.874, 20.186], [7.213, 1.561, 22.026], [6.388, 10.355, 20.401], [7.17, 3.309, 23.984], [2.004, 5.067, 19.911], [3.211, 8.555, 23.605], [8.461, 8.559, 23.61], [-0.51, 3.211, 18.746], [5.798, 6.806, 22.508], [8.464, 5.058, 23.611], [1.917, 6.811, 23.976], [3.216, 1.556, 23.608], [0.674, 6.664, 20.382], [9.771, 5.198, 16.264], [5.799, 10.307, 22.507], [-0.568, 8.561, 22.22], [4.133, 4.193, 17.081], [5.994, 3.273, 20.398], [1.068, 4.693, 18.183], [3.524, 1.642, 18.173], [8.465, 1.561, 23.612], [2.392, 8.623, 19.823], [-0.566, 1.564, 22.221], [1.962, 5.056, 22.023], [0.547, 6.81, 22.504], [0.868, 8.528, 18.531], [3.286, 3.458, 19.973], [-0.568, 5.06, 22.218], [7.736, 8.465, 15.632], [8.819, 8.948, 18.868], [4.138, 3.758, 14.12], [1.494, 8.294, 16.057], [3.768, 10.283, 13.49], [8.132, 5.34, 15.266], [2.197, 2.97, 16.223], [6.349, 4.67, 18.268], [6.526, 3.62, 15.855], [4.765, 6.678, 17.755], [3.298, 8.831, 17.886], [3.814, 7.484, 12.728], [2.167, 5.539, 13.139], [9.061, 5.187, 18.437], [-0.964, 1.397, 14.699]]}, "run_times": ["melt and quench of 2 cells with the learned potential PET-MAD, 64 runs (159 atoms): 1,975 to 6,452 s each on 4 vCPUs (AMD EPYC, Intel Xeon).", "r²SCAN relaxation, 127 runs (159 atoms): 155 to 1,009 s each on 16 vCPUs (AMD EPYC, Intel Xeon).", "HSE06 single point, 4 runs (159 atoms): 439 to 896 s each on 16 vCPUs (AMD EPYC, Intel Xeon).", "r²SCAN relaxation (159 atoms): 468 s on 16 vCPUs (AMD EPYC)."]}